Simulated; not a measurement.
{"formula": "Zn2GeO4", "space_group": "R-3", "property": "Seebeck coefficient against doping and temperature", "of": {"carriers": "electrons"}, "method": {"name": "Boltzmann equation at a constant relaxation time, on HSE06's bands with spin–orbit coupling, as our own script fitted them to its levels and r²SCAN's", "program": "The DFT code and BoltzTraP2 26.3.1", "known_error": "In our only tests with gaps over 1 eV in r²SCAN, on three oxides and TiCoSb, whose gaps reach 2.2 eV, it fell short of all 14 measured coefficients, typically by a third."}, "notes": ["BoltzTraP2 interpolated the bands from 84 k-points that symmetry leaves distinct, and misses further points near the edges by about 3 meV.", "Each mass is that of one parabolic band with as many electrons and the same conductivity or Seebeck coefficient.", "The values without an axis are for grains of all orientations side by side.", "While one sign of carrier conducts, the coefficient depends on how the relaxation time changes with energy, and not on its length. The second set of values has scattering in proportion to the density of states, which in doped crystals missed measurements by more, nearly always falling short, and sometimes had the wrong sign.", "The highest power factor is sought among the dopings of 10¹⁷ to 10²¹ per cm³ that give the coefficient the carriers' own sign, and leave the Fermi level within 0.5 eV of the gap.", "Doping only moves the Fermi level in the static crystal's bands, which is crude at 10²¹ per cm³. Phonon drag and polarons are left out, and whether the crystal can be so doped or so heated isn't calculated.", "The remaining notes are on the crystal's structure and ground state.", "A real form can lie above another if it is made at high pressure or temperature. DFT can also misrank two forms, as r²SCAN puts rutile above anatase, and hcp Co above bcc.", "The gap in r²SCAN is typically 20 to 30% too narrow, by our tests."], "caution": "Some of these results are doubtful; see the notes after them.", "structure": {"cell": {"a": 14.249, "c": 9.516}, "sites": [["Zn", "18f", 0.0215, 0.2117, 0.0843], ["Zn", "18f", 0.0243, 0.2152, 0.4172], ["Ge", "18f", 0.0196, 0.2143, 0.7498], ["O", "18f", 0.0027, 0.3279, 0.7485], ["O", "18f", 0.0842, 0.2088, 0.9037], ["O", "18f", 0.0877, 0.2106, 0.5976], ["O", "18f", 0.1015, 0.2142, 0.2501]], "relaxed_in": "r²SCAN", "starting_structure": "a measured one from the Crystallography Open Database"}, "values": {"net_doping_per_cm3": [1e+18, 1e+19, 1e+20, 1e+21], "seebeck_coefficient_microvolt_per_K": {"300 K": [-350, -166, -47, null], "600 K": [-440, -247, -89, null], "900 K": [-494, -298, -125, null]}, "seebeck_coefficient_with_scattering_by_density_of_states_microvolt_per_K": {"300 K": [-301, -126, -28, null], "600 K": [-391, -201, -57, null], "900 K": [-443, -249, -85, null]}, "seebeck_coefficient_by_axis_microvolt_per_K": {"a": {"300 K": [-350, -165, -47, null], "600 K": [-440, -247, -89, null], "900 K": [-494, -298, -125, null]}, "c": {"300 K": [-350, -166, -47, null], "600 K": [-440, -247, -89, null], "900 K": [-494, -298, -125, null]}}, "conductivity_over_relaxation_time_1e18_per_ohm_m_s": {"300 K": [0.085, 0.84, 7.8, null], "600 K": [0.082, 0.82, 7.7, null], "900 K": [0.08, 0.79, 7.6, null]}, "conductivity_over_relaxation_time_by_axis_1e18_per_ohm_m_s": {"a": {"300 K": [0.083, 0.82, 7.6, null], "600 K": [0.08, 0.79, 7.5, null], "900 K": [0.078, 0.77, 7.4, null]}, "c": {"300 K": [0.089, 0.88, 8.3, null], "600 K": [0.087, 0.86, 8.1, null], "900 K": [0.084, 0.84, 8.0, null]}}, "fermi_level_above_the_conduction_band_bottom_eV": {"300 K": [-0.04, 0.04, 0.23, null], "600 K": [-0.13, 0.0, 0.22, null], "900 K": [-0.25, -0.06, 0.2, null]}, "conductivity_mass_in_electron_masses": {"300 K": [0.33, 0.34, 0.36, null], "600 K": [0.34, 0.35, 0.37, null], "900 K": [0.35, 0.35, 0.37, null]}, "seebeck_mass_in_electron_masses": {"300 K": [0.33, 0.33, 0.34, null], "600 K": [0.33, 0.33, 0.34, null], "900 K": [0.33, 0.33, 0.34, null]}, "highest_power_factor_over_relaxation_time_1e10_W_per_m_K2_s": {"300 K": 2.4, "600 K": 6.6, "900 K": 12}, "doping_at_that_power_factor_per_cm3": {"300 K": 2e+19, "600 K": 5e+19, "900 K": 9e+19}, "seebeck_coefficient_at_that_power_factor_microvolt_per_K": {"300 K": -131, "600 K": -131, "900 K": -135}, "gap_of_these_bands_eV": 4.06}, "ground_state": {"method": "r²SCAN", "program": "dft", "energy_above_hull_meV_per_atom": 8, "magnetic_order": "none"}, "notes_on_the_results": {"notes": ["The bands are r²SCAN's, corrected by a fit to HSE06's own levels at 34 k-points. Near the edges the fit misses a point that is left out of it by about 4 meV, on average.", "The bands have a gap of 4.06 eV, against a gap of 2.73 eV in r²SCAN with spin–orbit coupling.", "Within 0.3 eV of their bottom, the conduction bands have minima at Γ (one valley).", "A null Seebeck coefficient at one doping is where the Fermi level would lie over 0.5 eV beyond the gap, which wasn't calculated.", "The remaining notes are on the crystal's structure and ground state.", "The crystal lies 8 meV per atom above another structure of this formula, one from Alexandria in space group P4_122."]}, "run_times": {"this_property": ["r²SCAN+SOC single point with band energies, 5 runs (42 atoms, 3×3×3 k-mesh): from 31 s (bands at 4 k-points) to 1.9 min (bands at 45 k-points) on 16 vCPUs (AMD EPYC), summing to 6.0 min.", "Gaussian-process model of a hybrid's correction to the bands, 3 runs: 1 to 2 s each on 4 vCPUs (AMD EPYC), summing to 4 s.", "HSE06+SOC single point with band energies, 5 runs (42 atoms, 2×2×2 k-mesh, bands at 6 k-points, light settings): 4.2 to 4.7 min each on 32 vCPUs (AMD EPYC), summing to 22 min.", "BoltzTraP2, band interpolation and Boltzmann transport (42 atoms, 28 bands, 84 irreducible k-points): 7 s on 4 vCPUs (AMD EPYC).", "BoltzTraP2, band interpolation and search for valleys (42 atoms, 28 bands, 84 irreducible k-points): 2 s on 4 vCPUs (AMD EPYC).", "Together these used 13 vCPU-hours."]}}